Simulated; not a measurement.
{"formula": "C4H6N3NaO6", "space_group": "P2_1/c", "property": "effective masses", "method": {"name": "r²SCAN+rVV10 without spin–orbit coupling or phonons, as the bare bands' conductivity masses, averaged over each edge's carriers at 300 K", "program": "The DFT code and BoltzTraP2 26.3.1"}, "notes": ["A carrier's mass is the harmonic mean over directions.", "The distance to the next band is the least at one k-point, among the states within 0.1 eV of the edge.", "A density-of-states mass gives the effective density of states at 300 K, and can lie under the conductivity mass where a band isn't parabolic.", "Values are capped at 50 mₑ. A heavier mass is only rough, and the interpolation's noise can make it far too light.", "Coordinates of k are in the reciprocal axes of the conventional cell.", "The remaining notes are on the crystal's structure and ground state.", "The gap in r²SCAN+rVV10 is typically 20 to 30% too narrow, by our tests."], "caution": "Some of these results are doubtful; see the notes after them.", "structure": {"cell": {"a": 6.653, "b": 10.549, "c": 12.77, "beta": 117.55}, "sites": [["Na", "4e", 0.2448, 0.0707, 0.4967], ["C", "4e", 0.2354, 0.1403, 0.9112], ["C", "4e", 0.2495, 0.1211, 0.0294], ["C", "4e", 0.2676, 0.0102, 0.0944], ["C", "4e", 0.2782, 0.6258, 0.5699], ["O", "4e", 0.158, 0.5444, 0.1275], ["O", "4e", 0.224, 0.2511, 0.8752], ["O", "4e", 0.2387, 0.0413, 0.8549], ["O", "4e", 0.2614, 0.6536, 0.4658], ["O", "4e", 0.2993, 0.706, 0.6431], ["O", "4e", 0.3455, 0.5945, 0.9061], ["N", "4e", 0.2436, 0.2201, 0.0936], ["N", "4e", 0.2571, 0.1689, 0.1903], ["N", "4e", 0.2711, 0.0447, 0.196], ["H", "4e", 0.1923, 0.5105, 0.2048], ["H", "4e", 0.2194, 0.6302, 0.1401], ["H", "4e", 0.249, 0.2195, 0.2597], ["H", "4e", 0.249, 0.5702, 0.4159], ["H", "4e", 0.2988, 0.5756, 0.8234], ["H", "4e", 0.3013, 0.6809, 0.9109]], "relaxed_in": "r²SCAN+rVV10", "starting_structure": "a measured one from the Crystallography Open Database"}, "values": {"electron_mass_mₑ": 7.2, "electron_masses_by_direction_mₑ": {"at 2° from a": 2.8, "at 2° from the normal to the ab plane": 31, "along b": 32}, "electron_density_of_states_mass_mₑ": 7.5, "effective_density_of_conduction_states_at_300_K_per_cm3": 5.1e+20, "conduction_bottom_at": "zone-boundary point k = (0.5, 0, 0)", "distance_to_the_next_conduction_band_eV": 0.0, "hole_mass_mₑ": 27, "hole_masses_by_direction_mₑ": {"along b": 19, "along c": 22, "normal to the bc plane": "over 50"}, "hole_density_of_states_mass_mₑ": 14, "effective_density_of_valence_states_at_300_K_per_cm3": 1.3e+21, "valence_top_at": "Γ", "distance_to_the_next_valence_band_eV": 0.0}, "ground_state": {"method": "r²SCAN+rVV10", "program": "dft", "energy_above_hull_meV_per_atom": 153, "magnetic_order": "none"}, "notes_on_the_results": {"notes": ["Holes, whose edge lies at Γ: 19.4 mₑ along b, 21.6 along c and 87 normal to the bc plane, with a harmonic mean of 27.4. Their density-of-states mass, with all bands and valleys, is 13.7 mₑ. At the edge's own wavevector, the next band lies 0.06 eV lower. Among the states within 0.1 eV of the edge, that vertical distance falls to zero.", "HSE06 puts the valence top at zone-boundary point k = (0.5, 0, 0), so the holes' masses may differ from these.", "The interpolation failed our checks on a uniform k-mesh of 72 points, so these masses are from one of 200, with any finer points near the band edges.", "The remaining notes are on the crystal's structure and ground state.", "Its volume ends 5% smaller than in the measured structure from which it began. The calculation leaves out thermal and zero-point expansion."], "on_the_method": {"known_error": "We have no test on bands as narrow as its electrons' and holes', whose masses depend strongly on the functional, and whose real carriers often hop as small polarons."}}, "run_times": {"this_property": ["r²SCAN+rVV10 single point with band energies, 11 runs (80 atoms, 12 k-points): from 11 s (bands at 1 k-point) to 1.9 min (bands at 320 k-points) on 16 vCPUs (AMD EPYC), summing to 12 min.", "BoltzTraP2, band interpolation and Boltzmann transport, 2 runs (80 atoms, 18 bands): 4 s (193 irreducible k-points) and 7 s (771 irreducible k-points) on 4 vCPUs (Intel Xeon).", "Together these used 3.3 vCPU-hours."]}}